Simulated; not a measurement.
{"fragment": "SiHF3", "formula": "SiHF3", "face": "W(110)", "about": "Part of a network of reactions for the thermal atomic layer deposition of W on itself. The slab was cut from the crystal at rev-vdW-DF2's lattice (a = 3.172 Å), and is 6.7 Å thick, with its lowest 50% of atoms held. In rev-vdW-DF2's tests of this slab with Cl, CO and an adatom, a finer k-mesh than the energies' moved an energy of adsorption by up to 0.04 eV (2.1%), a wider cell (where the site was the same) by 0.010 eV (0.5%), and more held layers by 0.02 eV (0.8%), where the percentages are of those energies' mean size.", "method": "Plane-wave PAW DFT. rev-vdW-DF2 made the structures and vibrations, from starts that learned potentials proposed, and r²SCAN+rVV10, optB88-vdW and RPBE are single points on those structures. optB88-vdW is close kin to rev-vdW-DF2, so their agreement shows little, and RPBE has no dispersion, so it binds large fragments too weakly. A star marks what is adsorbed. Each fragment is alone in its cell on a clean face, where a film that grows is crowded and rough. Energies are electronic, with no zero-point energy unless they say so. The slab is W64, with its lowest 32 atoms held, in a cell of 1.14 nm² by 25 Å, with a dipole correction. Its k-mesh is 3×3 for structures and 3×3 for energies, which are extrapolated from a Gaussian smearing of 0.2 eV. Each energy had a search for lower electronic states. rev-vdW-DF2's also tested for a magnet, and the other methods have spin only where it found one. Free molecules and solids were relaxed in rev-vdW-DF2 too, in cells and meshes of their own, and each method has one cutoff for them and the slab. Atoms count as bonded within 1.22 times the sum of their covalent radii plus 0.1 Å, and hollows of different stacking aren't told apart. Wavenumbers are with the slab held still, so by the reduced mass the stretch of a bond to one of its atoms is too low, by up to about half where that atom is much the lighter.", "search": "The learned potential PET-MAD relaxed 112 starts, which were made by bringing the free molecule down onto the face, so a form that lies behind a barrier isn't among them. It then tried 64 changes to the lowest. Another learned potential relaxed 144 more starts. DFT relaxed 5 of the proposed structures.", "known_errors": ["Against 9 binding energies of H, O and small molecules on Ru, Rh and Ir, derived from measurements, the mean absolute error was 0.33 eV (29% of the mean size) in rev-vdW-DF2, 0.49 (43%) in r²SCAN+rVV10, 0.33 (29%) in optB88-vdW and 0.29 (25%) in RPBE. In rev-vdW-DF2, all of them were too strong. RPBE's error is mostly that of NH₃ and two alkanes, which it binds too weakly or not at all. In rev-vdW-DF2, 7 differences between them of over 0.2 eV (0.61 on average) were 25% off, and 100% had the right sign. So rev-vdW-DF2 missed our pass mark (0.2 eV and 25%, with differences under 50% off and 85% right in sign). Trends between faces are barely tested. No measured case had a halogen, a precursor or a large ligand, or was on Mo or a compound.", "A random 75 early fragments were searched again, about three times as hard and from another seed. In rev-vdW-DF2 that found a state over 0.1 eV lower (3% of a mean formation energy) in 6 of them, by at most 0.8 eV. The larger ones among them had had about 50 to 65 starts on PET-MAD, where later ones have 112."], "first_starts_that_became_something_else_on_PET-MAD": {"SiF3* + H*": 20}, "adsorption_energy_eV": {"reaction": "SiHF3(g) → SiHF3*", "rev-vdW-DF2": -0.22, "r²SCAN+rVV10": -0.33, "optB88-vdW": -0.28, "RPBE": 0.15, "range": "0.48 eV, 196% of their mean size (0.11 eV without RPBE)", "signs": "differ, but only by RPBE's"}, "formation_energy_eV": {"reaction": "3 HF(g) + SiH4(g) → SiHF3* + 3 H2(g)", "rev-vdW-DF2": -4.13, "r²SCAN+rVV10": -4.48, "optB88-vdW": -4.35, "RPBE": -3.37, "range": "1.11 eV, 27% of their mean size (0.35 eV without RPBE)", "signs": "agree"}, "desorption": {"about": "Whole, by detailed balance with an ideal gas, assuming that every collision sticks with no barrier, on 15 sites a nm². It may react sooner. The adsorbate's atoms vibrate harmonically on a rigid slab, with imaginary modes and those under 50 cm⁻¹ raised to that, which understates the entropy of what is loosely bound.", "°C": [200, 300, 400], "rev-vdW-DF2_zero_point_change_on_adsorbing_eV": 0.01, "free_energy_of_adsorption_at_10_Pa_eV": {"rev-vdW-DF2": [0.88, 1.1, 1.31], "r²SCAN+rVV10": [0.77, 0.99, 1.2], "optB88-vdW": [0.81, 1.03, 1.24]}, "log10_rate_constant_per_s": {"rev-vdW-DF2": [13.3, 13.5, 13.7], "r²SCAN+rVV10": [12.2, 12.6, 12.8], "optB88-vdW": [12.6, 12.9, 13.1], "range": [1.1, 0.9, 0.9]}, "unbound_at_this_structure_or_too_weakly_bound_for_a_rate_in": ["RPBE"]}, "in_rev-vdW-DF2": {"bonded": "no bond to the slab", "bonds_to_the_slab_Å": "none, and the nearest contact is 3.13 Å", "own_bonds_Å": {"F1–Si2": 1.59, "Si2–H3": 1.47, "Si2–F4": 1.59, "Si2–F5": 1.58}, "bader_charge_e": -0.08, "bader_charges_e": {"F1": -0.87, "Si2": 3.15, "H3": -0.65, "F4": -0.87, "F5": -0.84}, "work_function_eV": {"clean": 5.02, "with_it": 4.97}, "largest_move_of_a_slab_atom_Å": 0.01, "wavenumbers_cm-1": "19 21 30 42 51 59 280 292 391 781 788 803 916 942 2288", "structure_Å": "F1 0.00 0.00 3.14; Si2 -1.24 0.77 3.77; H3 -1.19 2.21 3.46; F4 -2.57 0.10 3.21; F5 -1.21 0.53 5.33"}, "doubts": ["Some of these results are doubtful; see the notes after them."], "notes_on_the_results": {"doubts": ["In DFT 1 of its 5 starts didn't stay whole, and the lowest of those became SiF3* + H*, so this minimum may be a high and short-lived one, whose energy is no guide to how strongly the face binds it."]}, "run_times": ["a search for a fragment's poses with the learned potential PET-MAD (69 atoms): 363 s on 16 vCPUs (Intel Xeon).", "relaxations with a learned potential, and not DFT (69 atoms): 16 s on one shared H100.", "rev-vdW-DF2 relaxation of a slab, 6 runs (64 to 69 atoms): 78 to 777 s each on 16 vCPUs (AMD EPYC, Intel Xeon).", "rev-vdW-DF2 single point on a slab, with a search for lower electronic states, 3 runs (64 to 69 atoms): 122 to 865 s each on 16 vCPUs (AMD EPYC, Intel Xeon).", "r²SCAN+rVV10 single point on a slab, with a search for lower electronic states, 2 runs (64 to 69 atoms): 148 to 151 s each on 16 vCPUs (AMD EPYC).", "optB88-vdW single point on a slab, with a search for lower electronic states, 2 runs (64 to 69 atoms): 45 to 115 s each on 16 vCPUs (AMD EPYC, Intel Xeon).", "RPBE single point on a slab, with a search for lower electronic states, 2 runs (64 to 69 atoms): 29 to 107 s each on 16 vCPUs (AMD EPYC, Intel Xeon).", "rev-vdW-DF2 force constants of an adsorbate by finite differences in the DFT code (69 atoms): 1,119 s on 16 vCPUs (Intel Xeon)."]}